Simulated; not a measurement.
{"formula": "LuFeO3", "space_group": "Pnma", "property": "relaxed structure and ground state", "method": {"name": "BEEF-vdW", "program": "VASP 6.6.1", "in_general": "The crystal is relaxed with density functional theory in VASP, a plane-wave PAW code, using BEEF-vdW, a nonlocal van der Waals functional that was trained on molecules, solids and surfaces, with spin. DFT starts from a learned potential's guess (PET-MAD or PET-OMat) where that lies near the starting structure, and from the starting structure too where the guess goes far. A few collinear magnetic orders are tried wherever a moment survives, and the relaxation keeps the starting symmetry unless such an order lowers it. All this is at 0 K, for perfectly ordered crystals, without zero-point energy, spin–orbit coupling or a Hubbard U. VASP gives the energies, forces and stresses, and our own optimiser moves the atoms and the cell, with the stress corrected for the finite cutoff."}, "values": {"volume_Å3_per_atom": 11.35, "density_g_per_cm3": 8.16, "formation_energy_eV_per_atom": -2.424, "band_gap_eV": 0.83, "least_direct_gap_eV": 0.83, "magnetic_order": "antiferromagnetic", "net_spin_moment_μB_per_formula_unit": 0.0, "largest_atomic_spin_moment_μB": 3.63}, "structure": {"cell": {"a": 5.62, "b": 7.69, "c": 5.253}, "sites": [["Lu", "4c", 0.0727, 0.25, 0.4775], ["Fe", "4a", 0, 0, 0], ["O", "4c", 0.4519, 0.25, 0.6248], ["O", "8d", 0.1923, 0.5636, 0.6912]], "relaxed_in": "BEEF-vdW", "starting_structure": "a measured one from the Crystallography Open Database", "before_relaxation": {"space_group": "Pnma", "cell": {"a": 5.547, "b": 7.565, "c": 5.213}, "sites": [["Lu", "4c", 0.0715, 0.25, 0.48], ["Fe", "4a", 0, 0, 0], ["O", "4c", 0.4539, 0.25, 0.6199], ["O", "8d", 0.1929, 0.5621, 0.6893]]}}, "measured": ["Measured at an unlisted temperature: a = 5.547 Å, b = 7.565 Å and c = 5.213 Å (Marezio et al., Acta Crystallographica B 26, 2008, 1970; COD 2107090). The relaxed volume is 3.8% larger. In the measured cell, the relaxed fractional coordinates put every atom within 0.03 Å of its measured place."], "notes_on_the_results": {"notes": ["Relaxed LuFeO₃: space group Pnma, 20 atoms in the primitive cell, 11.35 Å³ per atom, 8.16 g/cm³", "Neighbours: Lu has 8 O at 2.20 to 2.74 Å [1 more O at 3.24 Å]. Fe has 6 O (2 at 2.01, 2 at 2.05 and 2 at 2.06 Å) [FeO₆ octahedron]. O1 has 2 Fe at 2.05 Å and 2 Lu at 2.20 and 2.27 Å. O2 has 2 Fe at 2.01 and 2.06 Å and 3 Lu (1 at 2.25, 1 at 2.46 and 1 at 2.74 Å). The shortest Lu–Fe distance is 3.08 Å, Lu–Lu 3.69 Å and Fe–Fe 3.84 Å.", "Formation energy: −2.424 eV per atom, from hcp Lu (space group P6_3/mmc), ferromagnetic bcc Fe (space group Im-3m) and O₂ molecules.", "Magnetism: antiferromagnetic, with no net moment. Spins are opposed in all of the Fe–Fe pairs at 3.85 Å and in none at 5.25 Å. The spins form alternating (110) layers, 2.3 Å apart. The pairs that O bridges at over 140° are Fe–O–Fe at 3.85 Å (142°), all opposed. The moments within atomic spheres, whose radii are about 0.4 of each atom's shortest bond and so grow with it, are Fe ±3.63 μB.", "This is the lowest state found from 18 collinear starts. On the structure relaxed from parallel spins, rougher runs with fewer k-points give the states these energies in meV per Fe, by the share of Fe–Fe pairs that are opposed: this order (all at 3.84 Å, none at 5.26 Å and none at 5.43 Å), −288; 5/6 at 3.84 Å, none at 5.26 Å and half at 5.43 Å, −250; 2/3 at 3.84 Å, none at 5.26 Å and all at 5.43 Å, −206; 2/3 at 3.84 Å, none at 5.26 Å and half at 5.43 Å, −198; parallel, 0. With each relaxed and with the full k-points, this state lies 292 meV per Fe below parallel spins. The list leaves out further states, from −195 up. In the list, the state at 0 is a metal.", "Band gap (BEEF-vdW): 0.83 eV, direct, at the zone-boundary point k = (0, 0.5, 0.5). Here k is in the reciprocal axes of the conventional cell."]}, "run_times": {"this_calculation": ["VASP, BEEF-vdW single point, 23 runs: from 92 s (20 atoms, 72 k-points, light settings) to 22 min (40 atoms, 32 k-points, spin-polarised, light settings) on 32 vCPUs, summing to 3.8 h.", "The learned potential PET-OMat, finite-difference Hessian to precondition DFT's relaxation, 3 runs (20 atoms): 9 to 10 s each on 4 vCPUs (AMD EPYC), summing to 29 s.", "VASP, BEEF-vdW relaxation, 3 runs (20 atoms, spin-polarised): from 11 min (54 k-points, 4 steps) to 35 min (200 k-points, 3 steps) on 32 vCPUs, summing to 70 min.", "VASP, BEEF-vdW single point with band energies (20 atoms, 96 k-points, bands at 204 k-points, spin-polarised): 47 min on 32 vCPUs (AMD EPYC).", "Together these used 183 vCPU-hours."]}}